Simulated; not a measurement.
{"formula": "YInTeO6", "space_group": "P-31c", "property": "Seebeck coefficient against doping and temperature", "of": {"carriers": "holes"}, "method": {"name": "Boltzmann equation at a constant relaxation time, on HSE06's bands with spin–orbit coupling, as our own script fitted them to its levels and r²SCAN's", "program": "The DFT code and BoltzTraP2 26.3.1", "known_error": "In our only tests with gaps over 1 eV in r²SCAN, on three oxides and TiCoSb, whose gaps reach 2.2 eV, it fell short of all 14 measured coefficients, typically by a third. Our checks add no k-points between the lines that a note describes, so a value can occasionally be off by several times what they show, above all where many bands cross near an edge, as in a supercell."}, "notes": ["Each mass is that of one parabolic band with as many holes and the same conductivity or Seebeck coefficient.", "The values without an axis are for grains of all orientations side by side.", "While one sign of carrier conducts, the coefficient depends on how the relaxation time changes with energy, and not on its length. The second set of values has scattering in proportion to the density of states, which in doped crystals missed measurements by more, nearly always falling short, and sometimes had the wrong sign.", "Doping only moves the Fermi level in the static crystal's bands, which is crude at 10²¹ per cm³. Phonon drag and polarons are left out, and whether the crystal can be so doped or so heated isn't calculated.", "The remaining notes are on the crystal's structure and ground state.", "The gap in r²SCAN is typically 20 to 30% too narrow, by our tests."], "caution": "Some of these results are doubtful; see the notes after them.", "values": {"net_doping_per_cm3": [1e+18, 1e+19, 1e+20, 1e+21], "seebeck_coefficient_microvolt_per_K": {"300 K": [821, 623, 425, 228], "600 K": [888, 689, 491, 294], "900 K": [923, 724, 526, 328]}, "seebeck_coefficient_with_scattering_by_density_of_states_microvolt_per_K": {"300 K": [772, 573, 376, 188], "600 K": [883, 684, 486, 292], "900 K": [944, 745, 547, 351]}, "seebeck_coefficient_by_axis_microvolt_per_K": {"a": {"300 K": [825, 627, 428, 231], "600 K": [895, 697, 499, 301], "900 K": [929, 730, 532, 334]}, "c": {"300 K": [null, null, null, null], "600 K": [null, null, null, null], "900 K": [null, null, null, null]}}, "conductivity_over_relaxation_time_1e18_per_ohm_m_s": {"300 K": [0.0035, 0.035, 0.35, 3.3], "600 K": [null, null, null, null], "900 K": [null, null, null, null]}, "conductivity_over_relaxation_time_by_axis_1e18_per_ohm_m_s": {"a": {"300 K": [0.0031, 0.031, 0.3, 2.9], "600 K": [0.002, 0.02, 0.2, 2.0], "900 K": [0.0017, 0.017, 0.17, 1.7]}, "c": {"300 K": [null, null, null, null], "600 K": [null, null, null, null], "900 K": [null, null, null, null]}}, "fermi_level_below_the_valence_band_top_eV": {"300 K": [-0.19, -0.13, -0.07, -0.01], "600 K": [-0.44, -0.32, -0.2, -0.08], "900 K": [-0.7, -0.52, -0.34, -0.16]}, "conductivity_mass_in_electron_masses": {"300 K": [8.0, 8.0, 8.1, 8.6], "600 K": [null, null, null, null], "900 K": [null, null, null, null]}, "seebeck_mass_in_electron_masses": {"300 K": [13, 13, 13, 12], "600 K": [11, 11, 11, 10], "900 K": [9.2, 9.2, 9.2, 9.1]}, "highest_power_factor_over_relaxation_time_1e10_W_per_m_K2_s": {"300 K": 17, "600 K": null, "900 K": null}, "doping_at_that_power_factor_per_cm3": {"300 K": 1e+21, "600 K": null, "900 K": null}, "seebeck_coefficient_at_that_power_factor_microvolt_per_K": {"300 K": 228, "600 K": null, "900 K": null}, "gap_of_these_bands_eV": 4.74}, "structure": {"cell": {"a": 5.349, "c": 9.566}, "sites": [["Y", "2b", 0, 0, 0], ["In", "2c", "1/3", "2/3", 0.25], ["Te", "2d", "2/3", "1/3", 0.25], ["O", "12i", 0.0329, 0.3704, 0.6363]], "relaxed_in": "r²SCAN", "starting_structure": "a calculated one from the Alexandria database"}, "ground_state": {"method": "r²SCAN", "program": "dft", "energy_above_hull_meV_per_atom": 34, "magnetic_order": "none"}, "notes_on_the_results": {"notes": ["The holes are so heavy that they may hop rather than move in bands, which the calculation assumes.", "The bands are r²SCAN's, corrected by a fit to HSE06's own levels at 36 k-points. Near the edges the fit misses a point that is left out of it by about 5 meV, on average.", "The bands have a gap of 4.74 eV, against a gap of 3.62 eV in r²SCAN with spin–orbit coupling.", "Within 0.3 eV of their top, the valence bands have maxima at a point near k = (0.33, 0.33, 0.4) (2 valleys), at Γ (one valley, shared by 2 bands, 0.03 eV lower), at a point near k = (0.67, −0.33, 0.23) (2 valleys, 0.11 eV lower), at A (one valley, 0.12 eV lower) and further off at other points. Here k is in the reciprocal axes of the conventional cell. Valleys with a barrier of under 15 meV between them count as one. Where two bands cross, the interpolation can make the crossing look like a valley.", "The sums count the calculated bands' states within 1.2 eV of the band edges, with BoltzTraP2's limit on the Fermi function's argument (fd._FD_XMAX) set to 60. For the second set, our script finds the mean squared velocity at each energy in bins of 0.005 meV, on up to eight randomly shifted k-meshes.", "BoltzTraP2 interpolated the bands from 159 k-points that symmetry leaves distinct, and misses further points near the edges by about 4 meV. The crystal's lattice planes lie up to 9.6 Å apart, so each k-point near a band edge was put on a line of 16 across the zone, at right angles to those planes. As a check, the sums were repeated with lines of half as many, and with a Fourier series that is smoother from one line to the next, each time with other random shifts. That changes the given tables of Seebeck coefficients and conductivities by 5% or less, with a coefficient's size taken as at least 86 μV/K and at most 500. Any that it changes by over 5%, or doesn't give, is null, as is an axis's coefficient wherever its conductivity is. So is any mass or power factor that rests on one, or itself changes by over 10%, or whose best doping isn't settled.", "The highest power factor is sought among the dopings of 10¹⁷ to 10²¹ per cm³ that give the coefficient the carriers' own sign, and leave the Fermi level within 0.5 eV of the gap. At 300 K it is still rising at one of those limits."]}, "run_times": {"this_property": ["r²SCAN+SOC single point with band energies, 5 runs (18 atoms, 48 k-points): from 5 s (bands at 6 k-points) to 29 s (bands at 52 k-points) on 16 vCPUs, summing to 84 s.", "Gaussian-process model of a hybrid's correction to the bands, 3 runs: 1 to 2 s each on 4 vCPUs (AMD EPYC), summing to 4 s.", "HSE06+SOC single point with band energies, 2 runs (18 atoms, 18 k-points, light settings): 78 s (bands at 12 k-points) and 3.5 min (bands at 18 k-points) on 16 vCPUs.", "r²SCAN+SOC single point with band energies, 2 runs (18 atoms, 48 k-points, bands at 58 k-points): 17 to 21 s each on 16 vCPUs (Intel Xeon).", "BoltzTraP2, band interpolation and Boltzmann transport, 3 runs (18 atoms, 16 bands): from 23 s to 26 s (both of those: 159 irreducible k-points) on 4 vCPUs (AMD EPYC), summing to 74 s.", "BoltzTraP2, band interpolation and search for valleys (18 atoms, 16 bands, 49 irreducible k-points): 3 s on 4 vCPUs (AMD EPYC).", "Together these used 1.9 vCPU-hours."]}}